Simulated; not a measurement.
{"formula": "Cu2ZrTeSe2", "space_group": "C2/m", "property": "elastic stiffness", "method": {"name": "r²SCAN, from the stresses under strains of about 1% with the atoms relaxed, at 0 K", "program": "dft", "known_error": "In our tests of r²SCAN on semiconductors and insulators without moments, the bulk modulus was typically 6% from the measured one (167 crystals), and the shear modulus 4%, mostly too high (57). The strained cells have tetrahedra with Blöchl's correction."}, "notes": ["The constants are the independent ones, in Voigt's notation, with x along a and y in the plane of a and b.", "The first three moduli are a polycrystal's, as Hill's means of Reuss's and Voigt's bounds, and they give the sound speeds and the Debye temperature. The hydrostatic bulk modulus is a single crystal's, in the limit of zero pressure. The minimum conductivity is Cahill's estimate of what vibrations alone would carry in the same solid fully disordered, at high temperature, and isn't the crystal's.", "An elastically stable crystal can still have unstable vibrations.", "The values leave out spin–orbit coupling.", "The remaining notes are on the crystal's structure and ground state.", "r²SCAN puts Cu's and Ag's filled d levels too high, so such a compound's gap is typically 0.6 to 1.1 eV too narrow, and can close."], "values": {"bulk_modulus_GPa": 42.2, "shear_modulus_GPa": 21.0, "young_modulus_GPa": 54.1, "poisson_ratio": 0.29, "elastically_stable": true, "elastic_constants_GPa": {"C11": 86.8, "C12": 30.0, "C13": 26.8, "C22": 101, "C23": 27.7, "C33": 55.0, "C44": 18.3, "C55": 19.0, "C66": 20.2, "C15": 14.6, "C25": 6.0, "C35": 6.6, "C46": 1.3}, "density_g_per_cm3": 5.93, "hydrostatic_bulk_modulus_GPa": 38.6, "bulk_modulus_bounds_GPa": [38.6, 45.8], "shear_modulus_bounds_GPa": [20.0, 22.1], "universal_anisotropy_index": 0.71, "bulk_over_shear_modulus": 2.01, "young_moduli_along_x_y_z_GPa": [64.1, 83.8, 42.8], "linear_compressibilities_along_x_y_z_per_TPa": [7.8, 4.57, 13.5], "longitudinal_sound_speed_km_per_s": 3.44, "transverse_sound_speed_km_per_s": 1.88, "mean_sound_speed_km_per_s": 2.1, "debye_temperature_K": 218, "minimum_lattice_thermal_conductivity_W_per_m_K": 0.49}, "structure": {"cell": {"a": 19.928, "b": 3.979, "c": 7.238, "beta": 100.6}, "sites": [["Cu", "4i", 0.0475, 0, 0.1553], ["Cu", "4i", 0.2877, 0, 0.5779], ["Zr", "4i", 0.3598, 0, 0.9583], ["Te", "4i", 0.2505, 0, 0.2188], ["Se", "4i", 0.077, 0, 0.8388], ["Se", "4i", 0.4124, 0, 0.662]], "relaxed_in": "r²SCAN", "starting_structure": "a calculated one from the Open Quantum Materials Database"}, "ground_state": {"method": "r²SCAN", "program": "dft", "energy_above_hull_meV_per_atom": 24, "magnetic_order": "none"}, "run_times": {"this_property": ["r²SCAN relaxation in a fixed cell for the elastic constants, 9 runs (12 atoms, 1,800 k-points): from 80 s to 2.4 min (both of those: 7 steps) on 16 vCPUs (AMD EPYC), summing to 16 min.", "r²SCAN single point for the elastic constants (12 atoms, 1,800 k-points): 67 s on 16 vCPUs (AMD EPYC).", "Together these used 4.6 vCPU-hours."]}}